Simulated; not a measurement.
{"case": "Zr in place of Pt at the interface of PtSi(110) on Si₀.₅Ge₀.₅(111)", "method": "The results below are calculated by density functional theory, and not measured. Each follows the name of its functional. The learned potential PET-MAD relaxed 274 starting structures. From its lowest and undistorted sites, r²SCAN in our DFT code (PAW, 500 eV, Gaussian smearing of 0.1 eV) relaxed 21 to 0.02 eV/Å on a shifted 3×2 k-mesh, and gave the listed sites' values on 6×4. The slab has a dipole correction. Its two ends are held, at the distance that PET-MAD's relaxation or else the clean cell gave, unless r²SCAN's stress across it was over 0.3 GPa and so reset that. HSE06, also in our DFT code, ran on the whole cell at r²SCAN's structures. Its value is its difference from r²SCAN on 3×2, added to r²SCAN's. Taking that on 2×1 instead moves the energies and shifts that are given by up to 0.07 eV. For 4 of HSE06's sites our DFT code warned that a state with a gap or unpaired electrons might lie lower, which wasn't pursued. Band edges are the bulk crystal's in the same functional, placed in the cell by the potential at its atoms. For the lower density, only each region's lowest site, and any undistorted rival of a distorted one, were relaxed again by r²SCAN in a wider cell, with spin where they had it and values on 3×3. The meshes leave a change of under about 0.03 eV between the densities unresolved. A site has spin only where a moment is given. Nothing has spin–orbit coupling.", "check_against_measurements": "This method failed its check against measurements: r²SCAN missed 14 segregation and partition energies at silicides and germanides by 0.46 eV (root mean square), against 0.28 eV for guessing zero, though nearly all of those rest on one study each and about half weren't at equilibrium. Its shifts at the lowest site missed 22 measured changes in the effective barrier, mostly at unknown densities of dopant, by 0.26 eV, against 0.29 eV for guessing no change, and had the right sign for only 11 of the 15 that were 0.1 eV or more. No measurement tested the segregation energy from the semiconductor's interior, which site is lowest, the barriers themselves, or any value in HSE06 or at the lower density.", "numerical_checks": "In 24 cases at contacts, r²SCAN single points in VASP came within 0.08 eV of our DFT code's for one segregation energy each and any shift, and a finer k-mesh moved those by up to 0.04 eV. A longer search found no lower site for that energy but for a form of Se in Si that only a dense sheet can take. A slab thinner by a fifth moved four dopants' energies at one contact by up to 0.07 eV from the semiconductor's interior and 0.13 eV from the metal's.", "limits": "This is one ordered interface at 0 K, with one dopant atom in each cell. It has no steps, dislocations, vacancies, clusters or second phases, which can dominate a real sample, and nothing tests whether so much of the dopant would dissolve.", "interface": "Calculated figures here are r²SCAN's, unless another method is named. PtSi (MnP type, space group Pnma, with a = 5.61, b = 3.61 and c = 5.95 Å before straining) is laid with its (110) face on Si₀.₅Ge₀.₅(111), and its [0 0 1] direction along the semiconductor's [0 1 −1]. The semiconductor has r²SCAN's own lattice, and the contact is strained to fit it, by −1.0% along that direction and +1.8% across it. This orientation was picked because it fits a small cell, and needn't be the one in which a real film grows. The SiGe is an ordered stand-in for the random alloy, in which every atom has two Si and two Ge neighbours. The Si₀.₅Ge₀.₅ ends in a plane of 3 Ge and 3 Si. The next plane has 3 Si, and the one over it 2 Pt and 1 Si. At the interface, 3 Si lie off the contact's own sites, and are counted with it. The bonds from the semiconductor to the contact, up to 1.2 times the sum of the covalent radii, are 2 Ge–Si of 2.42 to 2.43 Å, 2 Si–Si of 2.32 to 2.33 Å, 1 Si–Pt of 2.40 Å and 1 Ge–Pt of 2.54 Å. The slab has 30 Å of the semiconductor under 16 Å of the contact. The contact's far face is held on the strained crystal's sites, and is bare. Hydrogen closes every bond of the semiconductor's far face. In r²SCAN the Fermi level lies in or close to the valence band, so carriers bend the bands, by 0.10 eV between a depth of 8 Å and where the barrier is read. The learned potential PET-MAD searched over where each crystal ends and how the two lie, with single atoms of Pt and Si added or removed, and r²SCAN relaxed 10 of its lowest structures. The lowest of those was taken. Short anneals with that potential then found no lower arrangement of the same atoms. The search may have missed a lower structure, and kept only abrupt ones, so any mixing or further reaction of the two crystals is left out. The structure wasn't compared with a measured one.", "definitions": "The segregation energy is that of the cell with Zr on the lowest site found at the interface, less that with it on the lowest found in one side's interior, both in place of Pt. It is negative where the dopant prefers the interface, which reaches from about 3.2 Å under the boundary to 3.7 Å over it. The boundary is the height at which Si₀.₅Ge₀.₅, below, meets PtSi. The energies in sites count from that lowest site at the interface. Every cell is neutral and has one dopant, so in an interior too the dopants form a sheet. Its carriers can pass to the other side, 1 to 2 nm away, so that reference isn't a bulk crystal's at a set Fermi level. The shift is the doped cell's barrier for electrons less the clean cell's, from the electrostatic potential at the deep atoms of each side, so that it includes any band bending in the first 1 to 2 nm. The barrier for holes changes by as much the other way. A barrier lies between the Fermi level and a band edge of bulk Si₀.₅Ge₀.₅, and is negative where the Fermi level is in that band. Zr was also tried in place of Ge or Si or as an interstitial, with DFT only where the potential put that near the lowest. Sites that replace different atoms are compared at the chemical potentials that the crystals Si, Ge and PtSi set.", "warnings": ["Some of these results are doubtful; see the notes after them."], "dopant_density_in_1e14_per_cm2": 1.25, "segregation_energy_eV": {"from the interior of PtSi": {"r2SCAN": -0.79, "HSE06": -0.76}}, "electron_barrier_shift_eV": {"r2SCAN": -0.02, "HSE06": -0.11}, "lowest_site_at_the_interface": {"relaxed_in": "r2SCAN", "place": "the fourth atomic layer of PtSi", "sort": "in place of Pt", "height_over_the_boundary_A": 2.4, "neighbours": "6 Si at 2.59 to 2.85 Å and 3 Pt at 2.73 to 3.21 Å", "replaces_atom": 144, "moved_off_that_site_A": 0.8}, "barriers_eV": {"r2SCAN": {"clean": {"for electrons": 0.67, "for holes": -0.08}, "doped": {"for electrons": 0.65, "for holes": -0.06}}, "HSE06": {"clean": {"for electrons": 0.99, "for holes": -0.07}, "doped": {"for electrons": 0.88, "for holes": 0.04}}}, "at_a_lower_density_in_r2SCAN": {"dopant_density_in_1e14_per_cm2": 0.63, "segregation_energy_eV": {"from the interior of PtSi": -0.91}, "electron_barrier_shift_eV": -0.01, "neighbours_at_the_interface": "6 Si at 2.61 to 2.84 Å and 3 Pt at 2.73 to 3.18 Å"}, "over_all_sorts_of_site_in_r2SCAN": {"lowest_sort": {"at the interface": "in place of Si", "inside Si₀.₅Ge₀.₅": "in place of Si", "inside PtSi": "in place of Pt"}, "segregation_energy_eV": {"from the interior of Si₀.₅Ge₀.₅": -3.67, "from the interior of PtSi": -1.51}, "electron_barrier_shift_eV": -0.2}, "sites": [{"relaxed_in": "r2SCAN", "place": "the interior of Si₀.₅Ge₀.₅", "sort": "in place of Si", "height_over_the_boundary_A": -15.1, "neighbours": "2 Si at 2.55 to 2.56 Å and 4 Ge at 2.58 to 3.16 Å", "replaces_atom": 51, "moved_off_that_site_A": 0.9, "counts_as_the_interface": false, "energy_eV": {"r2SCAN": 2.95}, "raises_the_upper_ends_levels_against_the_lowers_by_eV": {"r2SCAN": 0.11}}, {"relaxed_in": "r2SCAN", "place": "the interior of Si₀.₅Ge₀.₅", "sort": "in place of Ge", "height_over_the_boundary_A": -13.6, "neighbours": "4 Si at 2.55 to 3.25 Å and 3 Ge at 2.57 to 3.09 Å", "replaces_atom": 72, "moved_off_that_site_A": 0.9, "counts_as_the_interface": false, "energy_eV": {"r2SCAN": 3.04}}, {"relaxed_in": "r2SCAN", "place": "the third atomic layer of PtSi", "sort": "in place of Si", "height_over_the_boundary_A": 1.0, "neighbours": "5 Pt at 2.62 to 3.50 Å, 5 Si at 2.73 to 3.22 Å and 2 Ge at 2.88 to 3.01 Å", "replaces_atom": 130, "moved_off_that_site_A": 1.0, "counts_as_the_interface": true, "energy_eV": {"r2SCAN": -0.72, "HSE06": -0.79}, "electron_barrier_shift_eV": {"r2SCAN": -0.2, "HSE06": -0.34}}, {"relaxed_in": "r2SCAN", "place": "the fourth atomic layer of PtSi", "sort": "in place of Pt", "height_over_the_boundary_A": 2.4, "neighbours": "6 Si at 2.59 to 2.85 Å and 3 Pt at 2.73 to 3.21 Å", "replaces_atom": 144, "moved_off_that_site_A": 0.8, "counts_as_the_interface": true, "energy_eV": {"r2SCAN": 0.0, "HSE06": 0.0}, "electron_barrier_shift_eV": {"r2SCAN": -0.02, "HSE06": -0.11}}, {"relaxed_in": "r2SCAN", "place": "the fourth atomic layer of PtSi", "sort": "in place of Pt", "height_over_the_boundary_A": 2.6, "neighbours": "6 Si at 2.62 to 2.77 Å and 3 Pt at 2.73 to 3.15 Å", "replaces_atom": 132, "counts_as_the_interface": true, "energy_eV": {"r2SCAN": 0.92}, "electron_barrier_shift_eV": {"r2SCAN": -0.01}}, {"relaxed_in": "r2SCAN", "place": "the fourth atomic layer of PtSi", "sort": "in place of Pt", "height_over_the_boundary_A": 2.7, "neighbours": "6 Si at 2.64 to 2.89 Å and 4 Pt at 2.71 to 3.07 Å", "replaces_atom": 133, "counts_as_the_interface": true, "energy_eV": {"r2SCAN": 0.36}, "electron_barrier_shift_eV": {"r2SCAN": 0.0}}, {"relaxed_in": "r2SCAN", "place": "the fourth atomic layer of PtSi", "sort": "in place of Pt", "height_over_the_boundary_A": 3.0, "neighbours": "6 Si at 2.63 to 2.90 Å and 6 Pt at 2.72 to 3.50 Å", "replaces_atom": 133, "moved_off_that_site_A": 0.5, "largest_move_of_another_atom_A": 1.0, "counts_as_the_interface": true, "energy_eV": {"r2SCAN": 0.15, "HSE06": 0.23}, "electron_barrier_shift_eV": {"r2SCAN": -0.03, "HSE06": -0.12}}, {"relaxed_in": "r2SCAN", "place": "the interior of PtSi", "sort": "in place of Pt", "height_over_the_boundary_A": 8.9, "neighbours": "6 Si at 2.59 to 2.74 Å and 5 Pt at 2.78 to 3.39 Å", "replaces_atom": 160, "counts_as_the_interface": false, "energy_eV": {"r2SCAN": 0.79, "HSE06": 0.76}}, {"relaxed_in": "r2SCAN", "place": "the interior of PtSi", "sort": "in place of Pt", "height_over_the_boundary_A": 8.9, "neighbours": "7 Si at 2.58 to 3.46 Å and 6 Pt at 2.79 to 3.51 Å", "replaces_atom": 190, "counts_as_the_interface": false, "energy_eV": {"r2SCAN": 0.81}}], "change_in_an_electrons_potential_energy": {"about": "In r²SCAN, with the dopant on that lowest site: the median over the other atoms in slices of 4 Å, against the deep atoms of Si₀.₅Ge₀.₅.", "height_over_the_boundary_A": [-30, -26, -22, -18, -14, -10, -6, -2, 2, 6, 10, 14, 16], "eV": [0.0, 0.0, 0.0, 0.0, -0.01, -0.02, -0.06, -0.13, -0.06, 0.02, 0.03, 0.02, 0.02]}, "structures": {"about": "Cartesian positions in Å, both relaxed in r²SCAN. The doped one has the lowest site at the interface, and began from PET-MAD's relaxed structure. Atoms count from 1.", "cell": [[0.0, 6.7959, 0.0], [-11.7709, 0.0, 0.0], [0.0, 0.0, 61.7475]], "boundary_z": 38.76, "held_atoms": [1, 2, 3, 4, 13, 14, 15, 16, 25, 26, 27, 28, 37, 38, 39, 40, 41, 42, 176, 177, 178, 179, 180, 181, 182, 206, 207, 208, 209, 210, 211, 212], "clean": ["Si -7.854 4.576 8.062", "Ge -5.893 3.409 8.769", "Ge -5.893 1.084 8.037", "Si -7.854 6.786 8.863", "Si -7.854 0.024 11.219", "Ge -5.892 5.671 11.993", "Ge -5.892 3.356 11.210", "Si -7.854 2.242 12.037", "Si -7.854 2.278 14.404", "Ge -5.892 1.140 15.196", "Ge -5.892 5.618 14.432", "Si -7.854 4.494 15.240", "Si -3.931 4.576 8.062", "Ge -1.969 3.409 8.769", "Ge -1.969 1.083 8.037", "Si -3.931 6.786 8.863", "Si -3.931 0.023 11.219", "Ge -1.969 5.671 11.993", "Ge -1.969 3.355 11.210", "Si -3.930 2.242 12.037", "Si -3.930 2.278 14.404", "Ge -1.968 1.140 15.195", "Ge -1.968 5.618 14.432", "Si -3.930 4.493 15.240", "Si -0.007 4.576 8.062", "Ge -9.816 3.409 8.769", "Ge -9.816 1.084 8.037", "Si -0.007 6.786 8.863", "Si -0.007 0.023 11.219", "Ge -9.816 5.671 11.993", "Ge -9.816 3.356 11.210", "Si -0.007 2.242 12.037", "Si -0.007 2.278 14.404", "Ge -9.816 1.140 15.196", "Ge -9.816 5.619 14.432", "Si -0.007 4.494 15.240", "H -7.854 4.641 6.569", "H -5.893 1.019 6.500", "H -3.931 4.641 6.569", "H -1.969 1.018 6.500", "H -0.007 4.641 6.569", "H -9.816 1.019 6.500", "Si -7.854 4.532 17.609", "Ge -5.892 3.398 18.405", "Ge -5.892 1.085 17.635", "Si -7.854 6.752 18.439", "Si -7.854 -0.005 20.809", "Ge -5.891 5.659 21.606", "Ge -5.892 3.343 20.844", "Si -7.854 2.213 21.645", "Si -7.854 2.254 24.016", "Ge -5.893 1.121 24.814", "Ge -5.891 5.604 24.044", "Si -7.854 4.477 24.842", "Si -7.853 4.523 27.211", "Ge -5.899 3.386 28.009", "Ge -5.894 1.068 27.252", "Si -7.849 6.736 28.068", "Si -7.845 -0.014 30.446", "Ge -5.898 5.631 31.263", "Ge -5.906 3.335 30.444", "Si -7.850 2.208 31.285", "Si -3.930 4.532 17.609", "Ge -1.968 3.398 18.405", "Ge -1.968 1.084 17.634", "Si -3.930 6.751 18.438", "Si -3.929 -0.006 20.808", "Ge -1.968 5.657 21.607", "Ge -1.968 3.342 20.843", "Si -3.930 2.211 21.644", "Si -3.929 2.250 24.014", "Ge -1.968 1.116 24.816", "Ge -1.967 5.600 24.045", "Si -3.930 4.470 24.843", "Si -3.931 4.507 27.212", "Ge -1.967 3.374 28.006", "Ge -1.969 1.056 27.255", "Si -3.938 6.723 28.051", "Si -3.944 6.757 30.421", "Ge -1.980 5.621 31.206", "Ge -1.966 3.311 30.440", "Si -3.949 2.193 31.212", "Si -0.006 4.532 17.608", "Ge -9.816 3.399 18.405", "Ge -9.816 1.085 17.635", "Si -0.007 6.751 18.438", "Si -0.007 -0.006 20.808", "Ge -9.816 5.660 21.607", "Ge -9.816 3.343 20.844", "Si -0.006 2.211 21.646", "Si -0.006 2.249 24.017", "Ge -9.814 1.121 24.821", "Ge -9.816 5.605 24.045", "Si -0.004 4.470 24.844", "Si -0.003 4.507 27.214", "Ge -9.806 3.387 28.016", "Ge -9.813 1.067 27.263", "Si -0.004 6.722 28.055", "Si -0.003 6.757 30.427", "Ge -9.801 5.650 31.246", "Ge -9.798 3.339 30.454", "Si -11.755 2.190 31.221", "Si -7.850 2.257 33.671", "Ge -5.890 1.097 34.445", "Ge -5.905 5.563 33.723", "Si -7.873 4.464 34.576", "Si -7.914 4.539 36.992", "Ge -5.956 3.350 37.745", "Ge -5.921 1.030 36.895", "Si -7.843 6.758 37.891", "Si -3.959 2.225 33.565", "Ge -1.970 1.114 34.252", "Ge -1.990 5.553 33.642", "Si -3.939 4.395 34.492", "Si -3.932 4.398 36.889", "Ge -1.902 3.322 37.628", "Ge -1.961 1.072 36.637", "Si -3.877 6.669 37.469", "Si -11.741 2.234 33.576", "Ge -9.799 1.128 34.488", "Ge -9.799 5.607 33.693", "Si -0.001 4.449 34.399", "Si -0.008 4.486 36.742", "Ge -9.905 3.436 37.810", "Ge -9.781 1.110 36.959", "Si -0.038 6.722 37.483", "Pt -7.755 0.448 40.244", "Pt -10.556 3.574 40.267", "Si -6.250 2.445 39.964", "Si -9.883 1.358 40.743", "Si -0.754 0.326 39.660", "Pt -11.280 6.346 41.619", "Pt -8.204 2.859 41.761", "Pt -7.699 5.222 43.199", "Pt -10.613 1.952 43.205", "Si -7.028 1.000 42.718", "Si -9.966 6.095 43.669", "Si -0.170 3.830 42.171", "Si -9.011 5.330 40.990", "Si -8.962 3.426 44.146", "Si -1.027 2.683 39.804", "Si -4.226 1.508 40.842", "Si -3.055 6.623 39.643", "Pt -5.420 6.186 41.921", "Pt -2.454 2.870 41.784", "Pt -1.792 5.309 43.193", "Pt -4.739 1.972 43.246", "Si -1.153 0.999 42.650", "Si -4.054 6.104 43.799", "Si -5.930 3.814 42.037", "Si -3.398 5.009 41.252", "Si -3.075 3.454 44.205", "Pt -11.274 4.296 44.752", "Pt -8.361 0.800 44.724", "Pt -7.684 3.235 46.229", "Pt -10.638 6.717 46.215", "Si -7.031 5.805 45.659", "Si -9.972 4.111 46.779", "Si -0.159 1.723 45.207", "Pt -11.282 2.304 47.784", "Pt -8.352 5.669 47.686", "Pt -7.688 1.251 49.242", "Pt -10.631 4.773 49.236", "Si -7.029 3.868 48.692", "Si -9.972 2.131 49.801", "Si -0.178 6.551 48.251", "Si -9.008 1.433 47.203", "Pt -11.297 0.341 50.817", "Pt -8.349 3.678 50.706", "Pt -7.732 6.082 52.184", "Pt -10.649 2.753 52.195", "Si -7.046 1.884 51.743", "Si -10.035 0.145 52.968", "Si -0.156 4.613 51.324", "Si -9.042 6.282 50.208", "Pt -11.305 5.133 53.736", "Pt -8.362 1.652 53.694", "Pt -7.699 4.046 55.206", "Pt -10.642 0.730 55.248", "Si -7.050 6.643 54.684", "Si -0.183 2.535 54.258", "Si -9.011 4.249 53.172", "Pt -5.366 4.285 44.810", "Pt -2.452 0.822 44.763", "Pt -1.763 3.233 46.230", "Pt -4.768 6.756 46.216", "Si -1.122 5.810 45.688", "Si -4.068 4.094 46.810", "Si -6.085 1.747 45.236", "Pt -5.401 2.305 47.809", "Pt -2.479 5.678 47.696", "Pt -1.798 1.253 49.238", "Pt -4.749 4.767 49.237", "Si -1.133 3.873 48.690", "Si -4.081 2.125 49.811", "Si -6.065 6.549 48.261", "Si -3.110 1.440 47.202", "Pt -5.411 0.345 50.816", "Pt -2.456 3.672 50.703", "Pt -1.849 6.078 52.180", "Pt -4.766 2.759 52.197", "Si -1.157 1.880 51.747", "Si -4.148 0.144 52.966", "Si -6.045 4.616 51.324", "Si -3.156 6.281 50.203", "Pt -5.419 5.133 53.736", "Pt -2.477 1.652 53.694", "Pt -1.814 4.046 55.206", "Pt -4.756 0.730 55.248", "Si -1.165 6.643 54.684", "Si -6.068 2.535 54.258", "Si -3.125 4.249 53.172"], "doped": ["Si -7.854 4.576 8.012", "Ge -5.893 3.409 8.718", "Ge -5.892 1.084 7.987", "Si -7.854 6.786 8.812", "Si -7.863 0.027 11.169", "Ge -5.902 5.675 11.945", "Ge -5.902 3.359 11.160", "Si -7.865 2.246 11.988", "Si -7.871 2.284 14.356", "Ge -5.911 1.147 15.149", "Ge -5.910 5.625 14.384", "Si -7.873 4.501 15.193", "Si -3.931 4.576 8.011", "Ge -1.969 3.409 8.718", "Ge -1.969 1.083 7.987", "Si -3.931 6.786 8.812", "Si -3.939 0.027 11.169", "Ge -1.979 5.674 11.944", "Ge -1.978 3.359 11.160", "Si -3.941 2.246 11.988", "Si -3.948 2.284 14.356", "Ge -1.987 1.147 15.148", "Ge -1.986 5.625 14.384", "Si -3.949 4.500 15.193", "Si -0.007 4.576 8.011", "Ge -9.816 3.409 8.718", "Ge -9.816 1.084 7.987", "Si -0.007 6.786 8.812", "Si -0.016 0.027 11.169", "Ge -9.826 5.675 11.945", "Ge -9.825 3.359 11.160", "Si -0.017 2.246 11.988", "Si -0.024 2.284 14.356", "Ge -9.834 1.147 15.149", "Ge -9.834 5.625 14.384", "Si -0.026 4.500 15.193", "H -7.854 4.641 6.518", "H -5.893 1.019 6.450", "H -3.931 4.641 6.518", "H -1.969 1.018 6.449", "H -0.007 4.641 6.518", "H -9.816 1.019 6.450", "Si -7.880 4.541 17.563", "Ge -5.919 3.408 18.360", "Ge -5.918 1.094 17.589", "Si -7.881 6.762 18.394", "Si -7.888 0.007 20.764", "Ge -5.927 5.671 21.563", "Ge -5.927 3.355 20.800", "Si -7.890 2.226 21.602", "Si -7.897 2.269 23.974", "Ge -5.937 1.136 24.772", "Ge -5.935 5.618 24.002", "Si -7.898 4.491 24.803", "Si -7.905 4.537 27.173", "Ge -5.952 3.402 27.972", "Ge -5.945 1.085 27.211", "Si -7.901 6.752 28.027", "Si -7.904 0.001 30.406", "Ge -5.953 5.649 31.219", "Ge -5.966 3.350 30.409", "Si -7.915 2.222 31.248", "Si -3.956 4.541 17.563", "Ge -1.995 3.408 18.360", "Ge -1.995 1.094 17.589", "Si -3.957 6.761 18.393", "Si -3.964 0.006 20.764", "Ge -2.003 5.669 21.564", "Ge -2.002 3.354 20.799", "Si -3.966 2.224 21.601", "Si -3.972 2.265 23.972", "Ge -2.012 1.132 24.773", "Ge -2.011 5.614 24.003", "Si -3.975 4.485 24.802", "Si -3.983 4.525 27.173", "Ge -2.018 3.393 27.964", "Ge -2.020 1.074 27.213", "Si -3.989 6.742 28.009", "Si -4.001 6.779 30.380", "Ge -2.039 5.645 31.167", "Ge -2.024 3.335 30.398", "Si -4.003 2.216 31.175", "Si -0.032 4.541 17.562", "Ge -9.843 3.409 18.360", "Ge -9.842 1.094 17.589", "Si -0.034 6.761 18.393", "Si -0.041 0.006 20.764", "Ge -9.851 5.672 21.564", "Ge -9.851 3.356 20.800", "Si -0.042 2.224 21.602", "Si -0.048 2.264 23.975", "Ge -9.857 1.136 24.780", "Ge -9.859 5.620 24.003", "Si -0.048 4.485 24.803", "Si -0.053 4.525 27.173", "Ge -9.860 3.403 27.981", "Ge -9.864 1.084 27.223", "Si -0.057 6.740 28.014", "Si -0.062 6.778 30.386", "Ge -9.863 5.670 31.208", "Ge -9.863 3.356 30.421", "Si -11.823 2.208 31.189", "Si -7.924 2.269 33.634", "Ge -5.946 1.122 34.383", "Ge -5.962 5.583 33.677", "Si -7.936 4.483 34.514", "Si -7.986 4.549 36.915", "Ge -6.015 3.386 37.681", "Ge -5.980 1.064 36.823", "Si -7.924 6.785 37.750", "Si -4.014 2.254 33.529", "Ge -2.044 1.129 34.250", "Ge -2.053 5.579 33.603", "Si -3.995 4.426 34.462", "Si -3.980 4.420 36.864", "Ge -1.953 3.339 37.629", "Ge -2.039 1.088 36.649", "Si -3.968 6.685 37.485", "Si -11.820 2.253 33.549", "Ge -9.883 1.148 34.462", "Ge -9.869 5.629 33.655", "Si -0.072 4.470 34.364", "Si -0.073 4.497 36.705", "Ge -9.969 3.484 37.796", "Ge -9.901 1.148 36.945", "Si -0.141 6.709 37.501", "Pt -7.872 0.606 40.031", "Pt -10.577 3.671 40.256", "Si -6.295 2.501 39.906", "Si -10.010 1.434 40.778", "Si -0.837 0.310 39.706", "Pt -11.312 6.373 41.642", "Pt -8.230 2.821 41.779", "Pt -7.656 5.289 43.040", "Pt -10.573 1.903 43.309", "Si -7.074 0.996 42.795", "Si -9.915 6.113 43.652", "Si -0.098 3.798 42.237", "Si -9.036 5.450 40.920", "Si -8.936 3.479 44.091", "Si -1.004 2.695 39.789", "Si -4.169 1.828 40.726", "Si -3.194 6.685 39.709", "Zr -5.625 6.322 41.132", "Pt -2.366 2.887 41.805", "Pt -1.770 5.272 43.232", "Pt -4.764 1.823 43.198", "Si -1.128 1.010 42.721", "Si -4.093 6.188 43.534", "Si -5.923 3.768 42.072", "Si -3.437 4.968 41.390", "Si -3.117 3.406 44.194", "Pt -11.239 4.332 44.706", "Pt -8.346 0.757 44.832", "Pt -7.649 3.325 46.115", "Pt -10.638 6.679 46.290", "Si -7.000 5.777 45.700", "Si -9.950 4.134 46.755", "Si -0.176 1.684 45.263", "Pt -11.273 2.341 47.727", "Pt -8.341 5.615 47.773", "Pt -7.668 1.303 49.141", "Pt -10.626 4.726 49.301", "Si -7.010 3.840 48.728", "Si -9.968 2.141 49.770", "Si -0.176 6.514 48.299", "Si -8.995 1.488 47.149", "Pt -11.295 0.359 50.766", "Pt -8.335 3.633 50.751", "Pt -7.732 6.097 52.156", "Pt -10.648 2.731 52.211", "Si -7.033 1.853 51.750", "Si -10.040 0.152 52.961", "Si -0.162 4.598 51.352", "Si -9.024 6.312 50.173", "Pt -11.305 5.133 53.736", "Pt -8.362 1.652 53.694", "Pt -7.699 4.046 55.206", "Pt -10.642 0.730 55.248", "Si -7.050 6.643 54.684", "Si -0.183 2.535 54.258", "Si -9.011 4.249 53.172", "Pt -5.367 4.374 44.575", "Pt -2.478 0.768 44.768", "Pt -1.768 3.250 46.180", "Pt -4.751 6.658 46.317", "Si -1.128 5.791 45.707", "Si -4.086 4.175 46.683", "Si -6.055 1.702 45.266", "Pt -5.384 2.394 47.674", "Pt -2.463 5.631 47.749", "Pt -1.794 1.282 49.174", "Pt -4.740 4.722 49.317", "Si -1.131 3.844 48.713", "Si -4.092 2.162 49.745", "Si -6.059 6.513 48.306", "Si -3.122 1.452 47.169", "Pt -5.408 0.372 50.745", "Pt -2.447 3.639 50.740", "Pt -1.846 6.091 52.163", "Pt -4.762 2.733 52.208", "Si -1.150 1.858 51.750", "Si -4.154 0.151 52.952", "Si -6.051 4.599 51.357", "Si -3.142 6.298 50.186", "Pt -5.419 5.133 53.736", "Pt -2.477 1.652 53.694", "Pt -1.814 4.046 55.206", "Pt -4.756 0.730 55.248", "Si -1.165 6.643 54.684", "Si -6.068 2.535 54.258", "Si -3.125 4.249 53.172"]}, "notes_on_the_results": {"warnings": ["At the interface r²SCAN puts Zr 0.72 eV lower in place of Si, so the main values aren't those of its lowest site.", "In r²SCAN the Fermi level of the clean and doped cells lies at or past a band edge of Si₀.₅Ge₀.₅. Carriers then limit the shift, which depends on the method's gap and the slab's thickness.", "In HSE06 the Fermi level of the clean and doped cells lies at or past a band edge of Si₀.₅Ge₀.₅. Carriers then limit the shift, which depends on the method's gap and the slab's thickness."]}, "run_times": ["r²SCAN relaxation in our DFT code, 24 runs (212 to 213 atoms): 489 to 1,089 s each on 16 vCPUs (AMD EPYC).", "search of the dopant's sites with the learned potential PET-MAD (212 atoms): 1,060 s on 16 vCPUs (AMD EPYC).", "r²SCAN single point in our DFT code, 14 runs (2 to 212 atoms): 5 to 657 s each on 16 vCPUs (AMD EPYC).", "r²SCAN single point in our DFT code, 11 runs (212 atoms): 388 to 777 s each on 32 vCPUs (AMD EPYC).", "run in our DFT code that needed a larger machine (212 atoms): 687 s on 16 vCPUs (AMD EPYC).", "HSE06 single point in our DFT code, 5 runs (212 atoms): 360 to 753 s each on 60 vCPUs (Intel Xeon).", "HSE06 single point in our DFT code, 5 runs (212 atoms): 126 to 175 s each on 32 vCPUs (AMD EPYC).", "HSE06 single point in our DFT code (2 atoms): 6 s on 16 vCPUs (AMD EPYC).", "HSE06 single point in our DFT code (8 atoms): 108 s on 16 vCPUs (AMD EPYC).", "r²SCAN relaxation in our DFT code, 4 runs (424 atoms): 527 to 1,603 s each on 32 vCPUs (AMD EPYC).", "r²SCAN single point in our DFT code, 4 runs (424 atoms): 284 to 1,079 s each on 60 vCPUs (AMD EPYC, Intel Xeon).", "r²SCAN band edges of a bulk crystal in our DFT code, 2 runs (4 atoms): 8 to 9 s each on 16 vCPUs (AMD EPYC).", "HSE06 band edges of a bulk crystal in our DFT code (4 atoms): 20 s on 16 vCPUs (AMD EPYC)."]}